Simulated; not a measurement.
{"formula": "CrON", "space_group": "C2/m", "property": "electric field gradients and quadrupole couplings", "method": {"name": "r²SCAN", "program": "dft", "known_error": "In our tests on 74 crystals, none a known magnet or with a U, 83 quadrupole couplings lay typically 10% from the measured ones, but small ones can be far off, and in four salts with nearly degenerate d orbitals Fe's Mössbauer splittings were mostly 1.6 to 3 times too large."}, "notes": ["The gradients are for atoms at rest. Vzz is the tensor's principal value of largest size. A coupling is the size of eQVzz/h, for the isotope's tabulated quadrupole moment Q (Stone, IAEA, INDC(NDS)-0833, 2021).", "The gradients are those of the magnetic state, whose order, uneven filling of the orbitals or slight distortion can give a site a gradient or an asymmetry that the structure's symmetry forbids. Where it makes a site's atoms differ, the largest is given. An NQR line leaves out the hyperfine field of that order, which would split it.", "The remaining notes are on the crystal's structure and ground state.", "r²SCAN can choose the wrong magnetic order, or give one to a crystal that really has none."], "caution": "Some of these results are doubtful; see the notes after them.", "structure": {"cell": {"a": 6.512, "b": 2.972, "c": 5.245, "beta": 83.37}, "sites": [["Cr", "4i", 0.1798, 0, 0.2602], ["O", "4i", 0.1339, 0, 0.6339], ["N", "4i", 0.0936, 0.5, 0.0391]], "relaxed_in": "r²SCAN", "starting_structure": "a calculated one from the Alexandria database"}, "values": {"sites": {"Cr": {"Vzz_1e21_V_per_m2": -3.34, "asymmetry": 0.2, "isotope": "53Cr", "quadrupole_coupling_size_MHz": 12.1, "highest_NQR_line_MHz": 6.1}, "O": {"Vzz_1e21_V_per_m2": 2.78, "asymmetry": 0.9, "isotope": "17O", "quadrupole_coupling_size_MHz": 1.72, "highest_NQR_line_MHz": 0.462}, "N": {"Vzz_1e21_V_per_m2": 5.36, "asymmetry": 0.11, "Vzz_axis": "towards a neighbouring N", "isotope": "14N", "quadrupole_coupling_size_MHz": 2.65, "highest_NQR_line_MHz": 2.06}}}, "ground_state": {"method": "r²SCAN", "program": "dft", "energy_above_hull_meV_per_atom": 408, "magnetic_order": "antiferromagnetic"}, "notes_on_the_results": {"notes": ["By Löwdin's projections, N's p orbital along the axis of Vzz holds 1.12 electrons, and the two across it 1.40 each on average. These counts move charge from anions to cations, so they compare only between sites with like neighbours, and to about 0.03 electron. In our tests such counts followed large changes of a gradient, but not always those of about 10%.", "Where the asymmetry is near 1, Vzz's sign and axis say little.", "The remaining notes are on the crystal's structure and ground state.", "Another structure of this formula, one from Alexandria in space group I4/mmm, lies 106 meV per atom below the crystal.", "Without a U, the gap in r²SCAN of a compound with moments on an open d shell can be several times too narrow.", "Another antiferromagnetic order, with about half the gap in r²SCAN, wasn't relaxed, and may lie as low once it is."]}, "run_times": {"this_property": ["r²SCAN single point with electric field gradients (12 atoms, 432 k-points, spin-polarised): 3.7 min on 4 vCPUs (Intel Xeon).", "r²SCAN single point (12 atoms, 432 k-points, spin-polarised): 1.7 min on 4 vCPUs (Intel Xeon).", "Together these used 22 vCPU-minutes."]}}